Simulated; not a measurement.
{"formula": "Au3Se5", "space_group": "P1", "property": "electric field gradients and quadrupole couplings", "method": {"name": "r²SCAN+rVV10", "program": "dft", "known_error": "These runs use's own PAW data, which differ from the ground state's."}, "notes": ["The gradients are for atoms at rest. Vzz is the tensor's principal value of largest size. A coupling is the size of eQVzz/h, for the isotope's tabulated quadrupole moment Q (Stone, IAEA, INDC(NDS)-0833, 2021). A site's number counts its element's sites in the structure's order.", "Spin–orbit coupling is left out, which can move the gradients at and beside Au. In our tests it moved some heavy elements' by next to nothing, and Bi's in Bi₂Se₃ by over half."], "caution": "Some of these results are doubtful; see the notes after them.", "values": {"sites": {"Au1": {"Vzz_1e21_V_per_m2": 21.7, "asymmetry": 0.57, "Vzz_axis": "at 88° to its shortest bond (to Se)", "isotope": "197Au", "quadrupole_coupling_size_MHz": 287, "highest_NQR_line_MHz": 151}, "Au2": {"Vzz_1e21_V_per_m2": 21.7, "asymmetry": 0.66, "Vzz_axis": "at 90° to its shortest bond (to Se)", "isotope": "197Au", "quadrupole_coupling_size_MHz": 287, "highest_NQR_line_MHz": 154}, "Au3": {"Vzz_1e21_V_per_m2": -36.3, "asymmetry": 0.46, "Vzz_axis": "towards a neighbouring Se", "isotope": "197Au", "quadrupole_coupling_size_MHz": 480, "highest_NQR_line_MHz": 248}, "Au4": {"Vzz_1e21_V_per_m2": 33.6, "asymmetry": 0.52, "Vzz_axis": "at 89° to its shortest bond (to Se)", "isotope": "197Au", "quadrupole_coupling_size_MHz": 444, "highest_NQR_line_MHz": 232}, "Au5": {"Vzz_1e21_V_per_m2": 17.4, "asymmetry": 0.21, "Vzz_axis": "at 87° to its shortest bond (to Se)", "isotope": "197Au", "quadrupole_coupling_size_MHz": 231, "highest_NQR_line_MHz": 116}, "Au6": {"Vzz_1e21_V_per_m2": 23.3, "asymmetry": 0.74, "Vzz_axis": "at 78° to its shortest bond (to Se)", "isotope": "197Au", "quadrupole_coupling_size_MHz": 308, "highest_NQR_line_MHz": 168}, "Se1": {"Vzz_1e21_V_per_m2": -23.7, "asymmetry": 0.88}, "Se2": {"Vzz_1e21_V_per_m2": -51.3, "asymmetry": 0.78}, "Se3": {"Vzz_1e21_V_per_m2": -33.6, "asymmetry": 0.05}, "Se4": {"Vzz_1e21_V_per_m2": -15.4, "asymmetry": 0.06}, "Se5": {"Vzz_1e21_V_per_m2": -17.9, "asymmetry": 0.66}, "Se6": {"Vzz_1e21_V_per_m2": -55.7, "asymmetry": 0.84}, "Se7": {"Vzz_1e21_V_per_m2": -13.9, "asymmetry": 0.77}, "Se8": {"Vzz_1e21_V_per_m2": 31.5, "asymmetry": 0.65}, "Se9": {"Vzz_1e21_V_per_m2": -8.42, "asymmetry": 0.95}, "Se10": {"Vzz_1e21_V_per_m2": -11.3, "asymmetry": 0.29}}}, "structure": {"cell": {"a": 6.465, "b": 7.498, "c": 9.003, "alpha": 77.94, "beta": 80.15, "gamma": 72.1}, "sites": [["Au", "1a", 0, 0, 0], ["Au", "1a", 0.005, 0.5016, 1.003], ["Au", "1a", 0.4512, 0.2067, 0.7273], ["Au", "1a", 0.7928, 0.3488, 0.7398], ["Au", "1a", 0.6776, 0.7802, 0.3184], ["Au", "1a", 0.9017, 0.881, 0.591], ["Se", "1a", 0.0872, 0.5322, 0.6009], ["Se", "1a", 0.0687, 0.5778, 0.3359], ["Se", "1a", 0.2714, 0.6919, -0.0412], ["Se", "1a", 0.2687, 0.1799, 0.9859], ["Se", "1a", 0.2309, -0.0077, 0.5903], ["Se", "1a", 0.3184, 0.0368, 0.3202], ["Se", "1a", 0.7242, 0.2278, 0.5062], ["Se", "1a", 0.585, 0.7344, 0.6033], ["Se", "1a", 0.7308, 0.8136, 0.0339], ["Se", "1a", 0.7328, 0.319, 0.0274]], "relaxed_in": "r²SCAN+rVV10", "starting_structure": "a calculated one from the Alexandria database"}, "ground_state": {"method": "r²SCAN+rVV10", "program": "dft", "energy_above_hull_meV_per_atom": 104, "magnetic_order": "none"}, "notes_on_the_results": {"notes": ["By Löwdin's projections in the DFT code, Au3's d orbitals hold 9.65 electrons, and dxy + dx²−y² − (dxz + dyz)/2 − dz² is +0.20, with z along the axis of Vzz; Au4's d orbitals hold 9.69 electrons, and dxy + dx²−y² − (dxz + dyz)/2 − dz² is −0.05, with z along the axis of Vzz; Au6's d orbitals hold 9.53 electrons, and dxy + dx²−y² − (dxz + dyz)/2 − dz² is −0.30, with z along the axis of Vzz. These counts move charge from anions to cations, so they compare only between sites with like neighbours, and to about 0.03 electron. A positive imbalance makes Vzz more positive, but uneven p orbitals, which aren't counted, often outweigh it.", "The gradient at Au1, Au2, Au3, Au4, Au5 and Au6 is less sure than the known error says. Those of linear gold(I) were 11 to 38% too small, and those of square-planar gold(III) up to 1.9 mm/s off, most of all where the measured one is near zero.", "At Se1, Se2, Se3, Se4, Se5, Se6, Se7, Se8, Se9 and Se10, a coarser mesh of k-points may change the gradient by up to a quarter, or by 0.04 × 10²¹ V/m² where it is small.", "Where the asymmetry is near 1, Vzz's sign and axis say little.", "The remaining notes are on the crystal's structure and ground state.", "The crystal's relaxation moved far from the starting structure.", "The ground state's bands, in r²SCAN+rVV10, touch or overlap only slightly, and that functional can close a real gap."]}, "run_times": {"this_property": ["r²SCAN+rVV10 single point with electric field gradients (16 atoms, 486 k-points): 2.2 min on 16 vCPUs (Intel Xeon).", "r²SCAN+rVV10 single point with electric field gradients on a coarser k-mesh as a check (16 atoms, 240 k-points): 68 s on 16 vCPUs (Intel Xeon).", "r²SCAN+rVV10 single point (16 atoms, 240 k-points): 2.4 min on 16 vCPUs (Intel Xeon).", "Together these used 90 vCPU-minutes."]}}